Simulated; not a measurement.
{"formula": "K2AgBi", "space_group": "Cmcm", "property": "surface energy and band edges", "of": {"face": "(1 0 0)", "termination": "K, with AgBi at 1.83 Å beneath it as cut"}, "method": {"name": "r²SCAN+rVV10 on a slab, with HSE06 for the band edges that are marked so", "program": "dft", "known_error": "In our tests on ten faces, ionisation energies were on average 0.4 eV off in HSE06 and 0.8 in r²SCAN, and up to 1.1 and 1.7 too low (MgO), and seven faces' affinities 0.3 and 0.4 eV off on average, and up to 0.9 and 1.2; the surface energy is untested."}, "notes": ["The band edges are the crystal's own, and leave out the face's states in the gap.", "The slab is bare and stoichiometric. A learned potential (PET-OMat) chose its cut and starting positions, from which r²SCAN+rVV10 relaxed it, with its middle held. A reconstruction may have been missed.", "The remaining notes are on the crystal's structure and ground state.", "The gap in r²SCAN+rVV10 is typically 20 to 30% too narrow, by our tests.", "With spin–orbit coupling a gap in r²SCAN+rVV10 is usually too narrow, so it needn't be nearer the real one than the gap without."], "caution": "Some of these results are doubtful; see the notes after them.", "structure": {"cell": {"a": 10.543, "b": 8.387, "c": 6.286}, "sites": [["K", "8g", 0.1732, 0.3486, 0.25], ["Ag", "4a", 0, 0, 0], ["Bi", "4c", 0, 0.7271, 0.25]], "relaxed_in": "r²SCAN+rVV10", "starting_structure": "a measured one from the Crystallography Open Database", "slab": {"atoms": 32, "thickness_A": 21.1, "surface_cell": {"a": 6.29, "b": 8.39, "gamma": 90.0}}}, "values": {"surface_energy_J_per_m2": 0.3, "ionisation_energy_eV": 2.28, "electron_affinity_eV": 1.07, "ionisation_energy_hse06_eV": 2.4, "electron_affinity_hse06_eV": 1.02, "gap_at_face_eV": 1.02, "empty_surface_states_below_conduction_bottom_eV": 0.19, "tensile_surface_stress_averaged_over_directions_N_per_m": 0.4, "outer_atoms_move_out_from_slab_middle_A": {"K": -0.08}}, "ground_state": {"method": "r²SCAN+rVV10", "program": "dft", "energy_above_hull_meV_per_atom": 0, "magnetic_order": "none"}, "notes_on_the_results": {"notes": ["The lowest of the face's empty states lies only 1.26 eV under the vacuum level, and so may reach well outside the face.", "The cut breaks 7.6 K–Bi (3.59 Å) bonds per nm², besides 15.2 K–Ag (3.99 Å) and 15.2 K–K (3.90 to 4.50 Å) contacts, for the two new faces together.", "The values leave out spin–orbit coupling, which takes the crystal's gap from 1.21 to 1.02 eV, and can move both band edges.", "The remaining notes are on the crystal's structure and ground state.", "The crystal's relaxation began in space group C222_1 with 8 atoms in the primitive cell, and ended within 0.03 Å of the higher symmetry of space group Cmcm."]}, "run_times": {"this_property": ["The learned potential PET-OMat, first guess at the structure, which DFT may not use (8 atoms): 12 s on 4 vCPUs (AMD EPYC).", "The learned potential PET-OMat, screening and relaxations of candidate slabs, 3 runs (at most 128 atoms): from 38 s (1 face) to 4.6 min (13 faces) on 16 vCPUs (AMD EPYC), summing to 6.5 min.", "r²SCAN+rVV10 relaxation in a fixed cell, 7 runs (cell with vacuum): from 12 s (16 atoms, 9 k-points, 4 steps) to 1.7 min (48 atoms, 4 k-points, 14 steps) on 16 vCPUs (AMD EPYC), summing to 3.7 min.", "r²SCAN+rVV10 single point, 10 runs: from 12 s (16 atoms, 25 k-points, cell with vacuum) to 2.6 min (40 atoms, 54 k-points, cell with vacuum) on 16 vCPUs (AMD EPYC), summing to 6.2 min.", "r²SCAN+rVV10 single point, 8 runs: from 10 s (8 atoms, 48 k-points) to 30 s (16 atoms, 12 k-points, cell with vacuum) on 4 vCPUs (AMD EPYC), summing to 2.5 min.", "r²SCAN+rVV10 single point with band energies, 3 runs (bands at 16 k-points, cell with vacuum): from 22 s (24 atoms, 12 k-points) to 55 s (32 atoms, 20 k-points) on 16 vCPUs (AMD EPYC), summing to 1.9 min.", "r²SCAN+rVV10 single point with band energies, 2 runs (8 atoms, bands at 1 k-point): 10 s (36 k-points) and 12 s (75 k-points) on 4 vCPUs (AMD EPYC).", "HSE06 single point with band energies (8 atoms, 75 k-points, bands at 2 k-points): 22 s on 16 vCPUs (AMD EPYC).", "HSE06 single point, 3 runs (cell with vacuum): from 23 s (16 atoms, 4 k-points) to 54 s (24 atoms, 6 k-points) on 16 vCPUs (AMD EPYC), summing to 1.9 min.", "Together these used 5.7 vCPU-hours.", "These runs were for 5 cuts of its faces together."]}}